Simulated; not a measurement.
{"formula": "RhSbTe", "space_group": "P2_13", "property": "dielectric response", "method": {"name": "r²SCAN perturbation theory, at 0 K", "program": "dft"}, "notes": ["In our tests on crystals that have gaps under 1.5 eV and no Pb or Bi, the electronic permittivity was up to 40% off.", "The indices and the reflectance, at normal incidence, hold well below the gap and above the vibrations, and the polarisability is by Clausius and Mossotti's relation.", "Tensors have x along a and y in the plane of a and b, and a Born tensor is that of the atom at its site's listed position, with a row for each direction of the field.", "The listed frequencies are harmonic, at Γ and transverse, with each degenerate set given once. Stability away from Γ wasn't calculated.", "The static permittivity is for a cell that keeps its shape, so it leaves out any part from a piezoelectric strain.", "The values leave out spin–orbit coupling."], "caution": "Some of these results are doubtful; see the notes after them.", "structure": {"cell": {"a": 6.448}, "sites": [["Rh", "4a", 0.0021, 0.0021, 0.0021], ["Sb", "4a", 0.6266, 0.6266, 0.6266], ["Te", "4a", 0.3738, 0.3738, 0.3738]], "relaxed_in": "r²SCAN", "starting_structure": "a calculated one from the Materials Project"}, "values": {"static_permittivity": 29.5, "electronic_permittivity": 23.2, "ionic_permittivity": 6.31, "refractive_index": 4.81, "principal_refractive_indices": [4.813, 4.813, 4.813], "birefringence": 0.0, "reflectance_below_the_gap": 0.43, "electronic_polarisability_Å3_per_formula_unit": 14.1, "static_permittivity_tensor": [[29.5, 0, 0], [0, 29.5, 0], [0, 0, 29.5]], "electronic_permittivity_tensor": [[23.2, 0, 0], [0, 23.2, 0], [0, 0, 23.2]], "born_charges_e": [{"site": "Rh", "mean": -4.4, "tensor": [[-4.4, -1.26, -0.36], [-0.36, -4.4, -1.26], [-1.26, -0.36, -4.4]]}, {"site": "Sb", "mean": 3.51, "tensor": [[3.51, 0.26, 0.21], [0.21, 3.51, 0.26], [0.26, 0.21, 3.51]]}, {"site": "Te", "mean": 0.89, "tensor": [[0.89, 0.44, -0.14], [-0.14, 0.89, 0.44], [0.44, -0.14, 0.89]]}], "infrared_active_frequencies_cm-1": [93, 144, 147, 171, 178, 193, 200, 217], "permittivity_that_each_adds": [0.64, 0.87, 0.28, 0.19, 0.4, 0.14, 0.04, 3.75], "other_optical_frequencies_cm-1": [94, 112, 140, 172, 176, 207], "highest_polar_longitudinal_frequency_cm-1": 236}, "ground_state": {"method": "r²SCAN", "program": "dft", "energy_above_hull_meV_per_atom": 0, "magnetic_order": "none"}, "notes_on_the_results": {"notes": ["The k-mesh may be coarse for the vibrations. It wasn't refined further, since a small error in their forces would change the static permittivity by under 4%.", "The least direct gap is only 0.78 eV in r²SCAN, whose gaps are usually too narrow, so the electronic permittivity and the figures that grow with it may be too large. In our tests r²SCAN's ε∞ was 7% above measurement in GaAs, but 29% in Cu₂O, whose band edge has d states.", "Of the 6.31 that the ions add to the mean permittivity, 3.75 comes from the vibration at 217 cm⁻¹ (kinetic energy 67% Rh, 20% Sb and 13% Te), 0.87 from that at 144 cm⁻¹ (46% Te, 39% Sb and 15% Rh) and 0.64 from that at 93 cm⁻¹ (41% Te, 40% Sb and 19% Rh). The polar vibrations' mean frequency, weighted by what each adds and taken over inverse squares, is 165 cm⁻¹.", "The lowest optical vibration's kinetic energy is 41% Te, 40% Sb and 19% Rh, and the highest one's 67% Rh, 20% Sb and 13% Te.", "The remaining notes are on the crystal's structure and ground state.", "Without spin–orbit coupling, a narrow gap in r²SCAN of a compound of Sb, Te, Hg or Tl can be too wide as well as too narrow."], "on_the_method": {"known_error": "In our tests against measurements, in r²SCAN, electronic permittivities over 5, in transition metals' compounds, were typically 16% too high (12 crystals), and static ones from 20 to 40 were 16% off (20, mostly measured at room temperature)."}}, "run_times": {"this_property": ["r²SCAN DFPT Γ-point phonons, permittivity and Born charges with their ground state (12 atoms, 128 k-points, further k-points of its own for the field's response): 7 s on one H100 GPU."]}}